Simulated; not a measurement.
{"formula": "Cu2HfAl", "space_group": "Fm-3m", "property": "surface energy and work function", "of": {"face": "(1 1 1)", "terminations": ["half a plane of Cu, with Hf at 0.89 Å beneath it as cut", "half a plane of Cu, with Al at 0.89 Å beneath it as cut"]}, "method": {"name": "r²SCAN on a slab", "program": "dft", "known_error": "In our r²SCAN tests, work functions were 0.2 eV too low on average and up to 0.7 (37 faces of 16 crystals), and five elements' mean surface energies within 21% of measurement; compounds' are untested."}, "notes": ["The surface stress is rough: in our test on one face of a metal, it went from 0.8 to 1.9 N/m with the mesh and the thickness.", "The cut leaves half of one plane on each side, and a face that ends in a whole plane can have very different values.", "The cut breaks 18.3 Cu–Al (2.67 Å), 18.3 Cu–Cu (3.08 Å), 18.3 Cu–Hf (2.67 Å) and 18.3 Hf–Al (3.08 Å) bonds per nm², for the two new faces together.", "The slab's two sides differ, so its energy and stress are their means, and any pair of numbers is in the order of the terminations.", "The slab is bare and stoichiometric. A learned potential (PET-OMat) chose its cut and starting positions, from which r²SCAN relaxed it, with its middle held. A reconstruction may have been missed, and no other thickness was tried.", "The values leave out spin–orbit coupling."], "structure": {"cell": {"a": 6.16}, "sites": [["Cu", "8c", 0.25, 0.25, 0.25], ["Hf", "4a", 0, 0, 0], ["Al", "4b", 0.5, 0.5, 0.5]], "relaxed_in": "r²SCAN", "starting_structure": "a calculated one from the Materials Project", "slab": {"atoms": 32, "thickness_A": 14.2, "surface_cell": {"a": 4.36, "b": 7.54, "gamma": 90.0}}}, "values": {"mean_surface_energy_J_per_m2": 2.03, "work_function_eV": [4.02, 4.08], "mean_tensile_surface_stress_averaged_over_directions_N_per_m": 2.4, "outer_atoms_move_out_from_slab_middle_A": [{"Cu": -0.35}, {"Cu": -0.23}]}, "ground_state": {"method": "r²SCAN", "program": "dft", "energy_above_hull_meV_per_atom": 14, "magnetic_order": "none"}, "notes_on_the_results": {"notes": ["Another cut of this face gives 2.03 J/m², as the mean of its two sides."]}, "run_times": {"this_property": ["The learned potential PET-OMat, first guess at the structure, which DFT may not use (4 atoms): 7 s on 4 vCPUs (AMD EPYC).", "The learned potential PET-OMat, screening and relaxations of candidate slabs, 3 runs (at most 112 atoms): from 29 s (1 face) to 89 s (8 faces) on 16 vCPUs (Intel Xeon), summing to 2.7 min.", "r²SCAN relaxation in a fixed cell, 5 runs (cell with vacuum): from 20 s (20 atoms, 81 k-points, 4 steps) to 66 s (32 atoms, 45 k-points, 4 steps) on 16 vCPUs (AMD EPYC), summing to 3.2 min.", "r²SCAN single point, 6 runs: from 22 s (20 atoms, 169 k-points, cell with vacuum) to 93 s (32 atoms, 104 k-points, cell with vacuum) on 16 vCPUs (AMD EPYC), summing to 5.2 min.", "r²SCAN single point, 4 runs: from 34 s (4 atoms, 3,211 k-points) to 65 s (4 atoms, 3,510 k-points) on 4 vCPUs (AMD EPYC), summing to 3.1 min.", "Together these used 3.2 vCPU-hours.", "These runs were for 5 cuts of its faces together."]}}